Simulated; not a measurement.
{"formula": "Zr5SiSb3", "space_group": "P6_3/mcm", "property": "dilute substitutional solute", "of": {"solute": "Rh"}, "method": {"name": "r²SCAN supercell, relaxed in a fixed cell and corrected for its strain", "program": "dft", "known_error": "In pure non-magnetic metals, plain r²SCAN missed 22 measured heats of solution by 0.13 eV on average and up to 0.5, 32 changes of volume by 0.6 Å³ and up to 3.8, with transition metals' the worst, and 18 bindings with a vacancy by 0.07 eV and up to 0.2, and all three heats at saturation were 0.3 to 0.7 eV too high; no compound was checked."}, "notes": ["One atom of Rh took the place of one of Si or Sb or Zr in a supercell of 54 atoms that repeats every 10.4 Å, and the atoms were relaxed in the fixed cell. Each of four unlike sites was calculated.", "An element's sites are numbered in the order in which the structure lists them.", "The values leave out spin–orbit coupling."], "caution": "Some of these results are doubtful; see the notes after them.", "structure": {"cell": {"a": 8.642, "c": 5.837}, "sites": [["Zr", "4d", "1/3", "2/3", 0], ["Zr", "6g", 0.26, 0, 0.25], ["Si", "2b", 0, 0, 0], ["Sb", "6g", 0.6047, 0, 0.25]], "relaxed_in": "r²SCAN", "starting_structure": "a calculated one from the Materials Project"}, "values": {"replaces": "Si", "heat_of_solution_from_its_element_eV": -1.45, "chemical_potential_of_the_replaced_atom_for_that_heat_from_its_element_eV": -1.56, "heat_of_solution_at_saturation_eV": 0.2, "change_of_volume_Å3_per_solute_atom": 1.6}, "ground_state": {"method": "r²SCAN", "program": "dft", "energy_above_hull_meV_per_atom": 0, "magnetic_order": "none"}, "notes_on_the_results": {"notes": ["Its heat of solution on Si is −1.45 eV, counted from fcc Rh (space group Fm-3m), so dissolving it gives off heat. That is for the growth of the host that favours the solute most, with a chemical potential, counted from the element at 0 K, of −1.56 eV for Si, in equilibrium with solid Zr₁₀Sb₇ from our own calculations and solid Zr₅SiSb₂ (structure by analogy). The heat would be −0.13 eV on Sb, 0.24 eV on Zr1 and 0.41 eV on Zr2, in the growth that favours each. So those differences needn't be site preferences. The Rh prefers the site of Si to that of Sb by 1.32 eV where the host is grown poorest in Si or Sb, and the site of Si to that of Zr1 by 0.88 eV where it is poorest in Zr. At saturation the heat on Si is 0.20 eV, with chemical potentials, counted from the elements at 0 K, of −1.66 eV for Rh and −1.56 eV for Si, in equilibrium with solid Zr₁₀Sb₇ from our own calculations, solid ZrRhSb from the Materials Project and solid Zr₅SiSb₂ (structure by analogy). That heat depends on how stable solid Zr₁₀Sb₇ and solid Zr₅SiSb₂ really are, for which only a predicted structure was used. The higher the heat at saturation, the less dissolves.", "With the Rh on Si, relaxing moves the nearest atoms: 6 Zr by 0.03 Å outwards; 2 Si by 0.12 Å inwards. The Rh stays on the site, and as nearest neighbours has 6 Zr at 2.71 Å and 2 Si at 2.80 Å. By the cell's stress and the host's bulk modulus, each atom of Rh would swell the crystal by 1.6 Å³, or 8% of a mean atom's volume. The Rh has next to no moment.", "On Sb the Rh would change the volume by −5.0 Å³, and has 9 Zr at 2.66 to 3.16 Å and 2 Sb at 3.28 Å. On Zr1 it would change the volume by −2.8 Å³, ends 0.67 Å off the site, and has 3 Sb at 2.60 to 2.97 Å and 3 Zr at 2.85 to 3.04 Å. On Zr2 it would change the volume by −2.8 Å³, ends 0.82 Å off the site, and has 1 Si at 2.40 Å and 2 Sb at 2.55 to 2.75 Å.", "No site between the atoms was calculated. Each cell was relaxed again after the Rh had been pushed 0.3 Å off its place, so that no symmetry could hold it. That lowered the cell's energy by 0.16 eV for the lone Rh on Zr1, and the results above are for that form. A lower form may still have been missed. Zero-point motion and the entropy of vibrations are left out."]}, "run_times": {"this_property": ["Choice of a supercell: 2 s on 16 vCPUs (AMD EPYC).", "r²SCAN single point, 13 runs: from 17 s (18 atoms, 384 k-points) to 3.9 min (54 atoms, 128 k-points) on 16 vCPUs (AMD EPYC), summing to 20 min.", "r²SCAN relaxation in a fixed cell, 13 runs (54 atoms, 3×3×3 k-mesh): from 22 s (5 steps) to 2.6 min (7 steps) on 16 vCPUs (AMD EPYC), summing to 18 min.", "Together these used 10 vCPU-hours.", "Its runs, timed or not, include those on the perfect crystal, but not any shared ones behind its elements' energies and its competing phases."]}}